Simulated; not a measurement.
{"formula": "V4O7", "space_group": "P-1", "property": "a magnetic insulator's quasiparticle gap, and each spin's band edges", "method": {"name": "spin-polarised G₀W₀, starting from the crystal as relaxed in r²SCAN+U (U = 1 eV on V)", "program": "VASP 6.6.1", "settings": {"start": "r²SCAN"}, "in_general": "One step of many-body perturbation theory corrects each spin's band edges, in the ground state's magnetic order. Multiplets and phonons are left out, as is spin–orbit coupling unless named. Against 15 magnets' measured, mostly optical gaps, G₀W₀ from r²SCAN missed by 0.35 eV on average. From HSE06 it was near for Mn²⁺, and otherwise 0.8–1.8 eV too wide. In one more, nearly gapless in r²SCAN, both were far too narrow. VASP calculates every self-energy. Our own scripts extrapolate its results in mesh and basis, carry the basis's effect from state to state by a fit, interpolate between k-points, and add spin–orbit shifts from r²SCAN+U, or else PBEsol+U."}, "structure": {"cell": {"a": 5.553, "b": 6.854, "c": 6.966, "alpha": 63.31, "beta": 71.54, "gamma": 76.48}, "sites": [["V", "2i", 0.193, 0.0972, 0.2565], ["V", "2i", 0.1868, 0.102, 0.7542], ["V", "2i", 0.2754, 0.6319, 0.5925], ["V", "2i", 0.2776, 0.6259, 0.0893], ["O", "2i", 0.03, 0.1689, 0.0155], ["O", "2i", 0.0852, 0.4001, 0.2513], ["O", "2i", 0.1656, 0.7726, 0.302], ["O", "2i", 0.2008, 0.944, 0.5727], ["O", "2i", 0.3576, 0.3294, 0.5929], ["O", "2i", 0.4041, 0.525, 0.8496], ["O", "2i", 0.4528, 0.8902, 0.8708]], "relaxed_in": "r²SCAN+U (U = 1 eV on V)", "starting_structure": "a measured one from the Crystallography Open Database"}, "values": {"band_gap_by_G₀W₀_from_r²SCAN_in_eV": null, "least_direct_gap_within_one_spin_by_G₀W₀_from_r²SCAN_in_eV": null, "splitting_of_the_conduction_edge_between_the_spins_by_G₀W₀_from_r²SCAN_in_eV": null, "splitting_of_the_valence_edge_between_the_spins_by_G₀W₀_from_r²SCAN_in_eV": null, "edges_in_opposite_spins_by_G₀W₀_from_r²SCAN": null, "band_gap_of_the_r²SCAN_run_from_which_G₀W₀_starts_in_eV": null, "margin_from_the_conduction_edge_up_to_the_lowest_empty_d_level_by_G₀W₀_from_r²SCAN_in_eV": null, "band_gap_by_G₀W₀_from_r²SCAN_with_spin–orbit_coupling_in_eV": null, "splitting_of_the_conduction_edge_between_the_spins_by_G₀W₀_from_r²SCAN_with_spin–orbit_coupling_in_eV": null, "margin_from_the_conduction_edge_up_to_the_lowest_empty_d_level_by_G₀W₀_from_r²SCAN_with_spin–orbit_coupling_in_eV": null}, "notes_on_the_results": {"notes": ["G₀W₀ from r²SCAN: no result, since VASP's run in r²SCAN ended with no gap, and so would screen the crystal as a metal."]}, "run_times": {"this_calculation": ["VASP, ground state for G₀W₀, unfinished (22 atoms, 4 k-points): 4.0 min on 16 vCPUs (Intel Xeon)."]}}